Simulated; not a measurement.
{"formula": "Pt2CuSn", "space_group": "P4/mmm", "property": "orbital make-up of the electronic states", "method": {"name": "r²SCAN, with Löwdin's projections of the states", "program": "our DFT code", "known_error": "In our tests on 61 crystals, our DFT code and VASP agreed within 0.05 eV on a centre and 1 point on a share nine times in ten, but another choice of orbitals often changes a share by 10 to 60% of itself, and typically moves a centre by 0.1 eV, or by 0.3 for an early metal's d and 0.7 for a metal's p."}, "notes": ["Our DFT code projects the states on free atoms' orbitals, made orthogonal by Löwdin's method, and our own script averages over energy, so counts and shares are approximate.", "A shell's centre is the mean energy of the middle 80% of its filled states, over all its element's atoms, and its marks are the means around their 10% and 90% points. Its count includes its share of the bonds, so a formally empty shell has one too.", "Energies are from the Fermi level, and states are counted down to −12 eV, or −17 for Sn 5s and Sn 5p. A shell may have gaps between its marks, so its centre is a mean and needn't be a level. Weight in a distant band can pull a mark far out, and the centre too.", "Densities of states are of both spins, and are converged to about 5%, except beside narrow peaks and in dips. Those at the Fermi level are averaged over about 0.1 eV, so beside a steep edge they take in its tail.", "The rest of the states lies in shells that aren't named, such as most elements' outer s, or in no orbital, as between the atoms. Most metals' empty p shells aren't projected on, so their neighbours' counts and shares take in part of that weight.", "These states are calculated without spin–orbit coupling, which would split Pt 5d and Sn 5p."], "caution": "The crystal's structure or ground state is in some doubt; see the notes after the results.", "structure": {"cell": {"a": 4.01, "c": 3.867}, "sites": [["Pt", "2e", 0, 0.5, 0.5], ["Cu", "1a", 0, 0, 0], ["Sn", "1c", 0.5, 0.5, 0]], "relaxed_in": "r²SCAN", "starting_structure": "a calculated one from the Alexandria database"}, "values": {"filled_shells": {"Pt 5d": {"electrons_per_atom": 9.1, "centre_eV": -3.78, "lower_mark_eV": -6.0, "upper_mark_eV": -1.7}, "Cu 3d": {"electrons_per_atom": 9.8, "centre_eV": -2.86, "lower_mark_eV": -4.5, "upper_mark_eV": -1.7}, "Sn 5s": {"electrons_per_atom": 1.4, "centre_eV": -8.64, "lower_mark_eV": -11.0, "upper_mark_eV": -1.8}, "Sn 5p": {"electrons_per_atom": 2.7, "centre_eV": -5.18, "lower_mark_eV": -7.8, "upper_mark_eV": -1.1}}, "states_at_the_fermi_level_per_eV_per_atom": 0.29, "mean_states_per_eV_per_atom_in_ranges_from_the_fermi_level": {"−1.5 to 0 eV": 0.45, "−0.3 to 0 eV": 0.33, "0 to 0.3 eV": 0.28, "0 to 1.5 eV": 0.36}, "shares_at_the_fermi_level_percent": {"Pt 5d": 37, "Sn 5p": 31, "Cu 3d": 13, "Sn 5s": 4, "the rest": 15}, "states_at_the_fermi_level_per_eV_per_atom_of_its_element": {"Pt 5d": 0.21, "Cu 3d": 0.15, "Sn 5s": 0.048, "Sn 5p": 0.36}}, "ground_state": {"method": "r²SCAN", "program": "our DFT code", "energy_above_hull_meV_per_atom": 60, "magnetic_order": "none"}, "notes_on_the_results": {"notes": ["Within 1.5 eV of the Fermi level the density of states, per eV and atom and averaged over about 0.1 eV, is highest (1.39) at −1.45 eV. Within 1.5 eV of the Fermi level it is lowest (0.17) at −0.90 eV.", "The remaining notes are on the crystal's structure and ground state.", "Another structure of this formula, one from Alexandria in space group I4/mmm, lies 17 meV per atom below the crystal."]}, "run_times": {"this_property": ["Our DFT code, r²SCAN single point with density of states (4 atoms, 9×9×9 k-mesh, 4,352-point k-mesh for the density of states): 20 s on 4 vCPUs (Intel Xeon)."]}}